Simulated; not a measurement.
{"formula": "C7H14AgF3O3S4Si", "space_group": "P2_1", "property": "surface energy and band edges", "of": {"face": "(0 0 1)", "termination": "H, with half a plane of H at 0.54 Å, H at 0.77 Å, C at 0.96 Å and 2 H at 1.35 Å beneath it as cut"}, "method": {"name": "r²SCAN+rVV10 on a slab, with HSE06 for the band edges that are marked so", "program": "dft", "known_error": "In our tests on ten faces, ionisation energies were on average 0.4 eV off in HSE06 and 0.8 in r²SCAN, and up to 1.1 and 1.7 too low (MgO), and seven faces' affinities 0.3 and 0.4 eV off on average, and up to 0.9 and 1.2; the surface energy is untested."}, "notes": ["Layers, chains or molecules can stay where the learned potential left them, with forces under the limit, so the outer atoms' moves are unsure.", "The cut isn't flat, but goes round some atoms.", "The cut breaks no bond between nearest neighbours.", "The slab is bare and stoichiometric. A learned potential (PET-OMat) chose its cut and starting positions, from which r²SCAN+rVV10 relaxed it, with its middle held. A reconstruction may have been missed.", "The remaining notes are on the crystal's structure and ground state.", "r²SCAN+rVV10 puts Cu's and Ag's filled d levels too high, so such a compound's gap is typically 0.6 to 1.1 eV too narrow, and can close."], "structure": {"cell": {"a": 6.582, "b": 8.467, "c": 13.326, "beta": 92.42}, "sites": [["Ag", "2a", 0.2177, -0.0059, 0.0885], ["H", "2a", 0.0151, 0.8913, 0.5428], ["H", "2a", 0.0192, 0.6243, 0.2747], ["H", "2a", 0.0944, 0.2225, 0.515], ["H", "2a", 0.0987, 0.5012, 0.1087], ["H", "2a", 0.1615, 0.4125, 0.5603], ["H", "2a", 0.1587, 0.1135, 0.322], ["H", "2a", 0.2693, 0.5823, 0.0217], ["H", "2a", 0.2817, 0.1341, 0.8705], ["H", "2a", 0.345, 0.5846, 0.4426], ["H", "2a", 0.3499, 0.3143, 0.9318], ["H", "2a", 0.3412, 0.0898, 0.4218], ["H", "2a", 0.3964, 0.0269, 0.3004], ["H", "2a", 0.5154, 0.7067, 0.3786], ["H", "2a", 0.4509, 0.7541, 0.5024], ["Si", "2a", 0.1783, 0.8346, 0.3832], ["C", "2a", 0.0357, 0.3407, 0.5295], ["C", "2a", 0.073, 0.7442, 0.2597], ["C", "2a", 0.1546, 0.6099, 0.0758], ["C", "2a", 0.2249, 0.2476, 0.8957], ["C", "2a", 0.275, 0.8171, 0.7479], ["C", "2a", 0.2753, 0.0344, 0.3539], ["C", "2a", 0.3916, 0.7068, 0.4307], ["O", "2a", 0.3411, 0.3168, 0.1944], ["O", "2a", 0.4099, 0.8972, 0.9275], ["O", "2a", 0.4372, 0.6197, 0.8788], ["S", "2a", 0.0456, 0.2139, 0.994], ["S", "2a", 0.1332, 0.3649, 0.7904], ["S", "2a", 0.2785, 0.7263, 0.1739], ["S", "2a", 0.4679, 0.7848, 0.851], ["F", "2a", 0.0865, 0.8087, 0.781], ["F", "2a", 0.2987, 0.9613, 0.7075], ["F", "2a", 0.2919, 0.7104, 0.6749]], "relaxed_in": "r²SCAN+rVV10", "starting_structure": "a measured one from the Crystallography Open Database", "slab": {"atoms": 132, "thickness_A": 26.6, "surface_cell": {"a": 6.58, "b": 8.47, "gamma": 90.0}}}, "values": {"surface_energy_J_per_m2": 0.073, "cleavage_energy_meV_per_A2": 9.1, "ionisation_energy_eV": 4.81, "electron_affinity_eV": 1.15, "ionisation_energy_hse06_eV": 5.41, "electron_affinity_hse06_eV": 0.7, "gap_at_face_eV": 3.66, "tensile_surface_stress_averaged_over_directions_N_per_m": 0.1, "outer_atoms_move_out_from_slab_middle_A": {"H": 0.01}}, "ground_state": {"method": "r²SCAN+rVV10", "program": "dft", "energy_above_hull_meV_per_atom": 321, "magnetic_order": "none"}, "notes_on_the_results": {"notes": ["The remaining notes are on the crystal's structure and ground state.", "Its volume ends 7% smaller than in the measured structure from which it began. The calculation leaves out thermal and zero-point expansion."]}, "run_times": {"this_property": ["The learned potential PET-OMat, first guess at the structure, which DFT may not use (66 atoms): 37 s on 4 vCPUs (AMD EPYC).", "The learned potential PET-OMat, screening and relaxations of candidate slabs, 8 runs: from 10 s (at most 128 atoms) to 29 min (at most 200 atoms, 11 faces) on 16 vCPUs, summing to 59 min.", "r²SCAN+rVV10 relaxation in a fixed cell, 4 runs (cell with vacuum): from 73 s (66 atoms, 6 k-points, 11 steps) to 3.0 min (198 atoms, 4 k-points, 12 steps) on 16 vCPUs (AMD EPYC), summing to 8.6 min.", "r²SCAN+rVV10 single point, 15 runs: from 15 s (66 atoms, 4 k-points, cell with vacuum) to 13 min (264 atoms, 27 k-points, cell with vacuum) on 16 vCPUs, summing to 36 min.", "r²SCAN+rVV10 single point (330 atoms, 24 k-points, cell with vacuum): 18 min on 32 vCPUs (Intel Xeon).", "r²SCAN+rVV10 single point with band energies, 4 runs: from 11 s (66 atoms, 8 k-points, bands at 1 k-point) to 3.2 min (198 atoms, 6 k-points, bands at 14 k-points, cell with vacuum) on 16 vCPUs (AMD EPYC), summing to 5.1 min.", "HSE06 single point with band energies (66 atoms, 8 k-points, bands at 1 k-point): 37 s on 32 vCPUs (AMD EPYC).", "HSE06 single point, 2 runs (cell with vacuum): 39 s (66 atoms, 4 k-points) and 1.7 min (132 atoms, 2 k-points) on 16 vCPUs (AMD EPYC).", "Together these used 40 vCPU-hours.", "These runs were for 4 cuts of its faces together."]}}